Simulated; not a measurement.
{"formula": "NbAs", "space_group": "I4_1md", "property": "phonon spectrum", "method": {"name": "harmonic phonons by finite displacements in r²SCAN", "program": "Our DFT code for the forces and phonopy 4.13 for the interpolation, with our own scripts for the force constants and sums", "known_error": "In our tests on crystals that r²SCAN makes metals without moments, the entropy at 298 K was typically 2% from the measured one and at worst 13% too low (13 crystals), the highest optical frequency at Γ, without any longitudinal shift, typically 4% and at worst 14% (14), and the zone's boundary wasn't tested."}, "notes": ["The force constants are from frozen waves at 4 distinct wavevectors, on a superlattice that is at least 6 Å across.", "The electrons are smeared by 0.15 eV, which weakens any anomaly that comes from the Fermi surface.", "On a superlattice under 10 Å across the displacements may be off by 5% or more, since it has few of the long waves on which they rest.", "The sums over the modes are given whether or not the crystal survives to each temperature, and leave out anharmonicity, thermal expansion and the electrons' part.", "The k-points can move a metal's low modes far: in our tests a denser mesh raised one by half in one metal, and made a large imaginary one real in another.", "An instability that the Fermi surface causes between the calculated wavevectors could be missed, as could a weak one to a uniform strain.", "The Debye temperature is that of a Debye spectrum with the same mean frequency, and can lie far from the usual one, which rests on the sound waves.", "The dispersion's lines are in the reciprocal axes of the conventional cell, and run from Γ up to the wave that doubles the primitive cell. A point with * is interpolated, which is least sure for the lowest branches, and can make a real mode imaginary. On a superlattice under 10 Å across, a low mode with * can be off by half or more, as one was in our test of HfVGe.", "Wavevectors q are in the reciprocal axes of the conventional cell."], "caution": "Some of these results are doubtful; see the notes after them.", "values": {"has_imaginary_modes": false, "highest_frequency_cm-1": 292, "optical_frequencies_at_gamma_cm-1": [149, 149, 230, 246, 246, 247, 259, 259, 268], "frequencies_at_zone_boundary_cm-1": {"q = (0, 0, 1)": [76, 76, 126, 126, 147, 147, 253, 253, 263, 263, 263, 263], "q = (1/2, 0, 1/2)": [127, 152, 163, 180, 197, 208, 220, 236, 242, 253, 268, 279], "q = (1/2, 1/2, 0)": [133, 133, 152, 152, 198, 198, 230, 230, 265, 265, 285, 285]}, "dispersion_cm-1": {"(ζ, 0, 0)": {"ζ = 0": [0, 0, 0, 149, 149, 230, 246, 246, 247, 259, 259, 268], "ζ = 1/4*": [86, 107, 137, 156, 174, 201, 227, 237, 256, 258, 271, 275], "ζ = 1/2*": [129, 147, 168, 180, 196, 207, 219, 234, 245, 253, 268, 279], "ζ = 3/4*": [108, 114, 131, 156, 173, 199, 229, 239, 250, 261, 270, 274], "ζ = 1": [76, 76, 126, 126, 147, 147, 253, 253, 263, 263, 263, 263]}, "(ζ, ζ, 0)": {"ζ = 0": [0, 0, 0, 149, 149, 230, 246, 246, 247, 259, 259, 268], "ζ = 1/8*": [60, 67, 107, 155, 163, 215, 228, 242, 253, 260, 270, 272], "ζ = 1/4*": [112, 115, 166, 175, 180, 193, 227, 236, 238, 259, 273, 287], "ζ = 3/8*": [135, 137, 147, 173, 182, 209, 217, 249, 249, 258, 275, 292], "ζ = 1/2": [133, 133, 152, 152, 198, 198, 230, 230, 265, 265, 285, 285]}, "(0, 0, ζ)": {"ζ = 0": [0, 0, 0, 149, 149, 230, 246, 246, 247, 259, 259, 268], "ζ = 1/4*": [25, 25, 39, 147, 147, 221, 247, 247, 252, 260, 260, 268], "ζ = 1/2*": [48, 48, 77, 140, 140, 201, 250, 250, 258, 261, 261, 267], "ζ = 3/4*": [67, 67, 113, 131, 131, 176, 252, 252, 261, 263, 263, 265], "ζ = 1": [76, 76, 126, 126, 147, 147, 253, 253, 263, 263, 263, 263]}}, "density_of_states": {"bin_width_cm-1": 20, "percent_of_modes": [0, 0, 0, 1, 2, 3, 10, 10, 9, 8, 7, 11, 17, 15, 5]}, "mean_frequency_cm-1": 205, "mean_frequency_by_element_cm-1": {"Nb": 202, "As": 208}, "debye_temperature_of_the_mean_frequency_K": 393, "widest_gap_cm-1": 0, "zero_point_energy_meV_per_atom": 38.1, "vibrational_free_energy_meV_per_atom": {"50 K": 38, "100 K": 36, "200 K": 23, "298 K": -1, "600 K": -116, "1000 K": -327}, "vibrational_entropy_J_per_K_mol_atoms": {"50 K": 1.2, "100 K": 6.8, "200 K": 18.7, "298 K": 27.5, "600 K": 44.1, "1000 K": 56.7}, "isochoric_heat_capacity_J_per_K_mol_atoms": {"50 K": 3.7, "100 K": 12.9, "200 K": 20.7, "298 K": 22.9, "600 K": 24.4, "1000 K": 24.7}, "isochoric_specific_heat_at_298_K_J_per_g_K": 0.273, "mean_on_site_force_constant_N_per_m": {"Nb": 240, "As": 206}, "rms_displacement_along_one_axis_at_298_K_Å": {"Nb": 0.055, "As": 0.059}, "rms_displacement_along_one_axis_at_0_K_Å": {"Nb": 0.032, "As": 0.035}, "rms_displacement_by_axis_at_298_K_Å": {"Nb": {"c": 0.056, "perpendicular to c": 0.054}, "As": {"c": 0.061, "perpendicular to c": 0.058}}}, "measured": ["The measured heat capacity is 23.04 J/(K·mol of atoms), at 300 K, by thermal relaxation calorimetry (Luo et al., arXiv:1510.08538, 2015).", "The measured highest Raman-active phonon that isn't an LO mode is 268 cm⁻¹, at room temperature, by Raman spectroscopy, on a single crystal (Liu et al., arXiv:1603.05741, 2016).", "A measured heat capacity is at constant pressure, and so tends to lie above one at constant volume. It also includes any share of the spins and of the conduction electrons.", "A measured frequency includes anharmonicity, which a harmonic one leaves out, and a mode that the measurement doesn't see can lie higher.", "Measured: Debye temperature 450 K (Weyl semimetal phase, single crystal, calorimetric, thermal relaxation calorimetry).", "Measured: heat capacity 46.08 J/(mol K) (Weyl semimetal phase, single crystal, 300 K, thermal relaxation calorimetry).", "Measured: highest zone-centre phonon 275 cm⁻¹ (body-centred tetragonal, non-centrosymmetric (C4v), single crystal, 300 K, Raman spectroscopy)."], "structure": {"cell": {"a": 3.458, "c": 11.763}, "sites": [["Nb", "4a", 0, 0, 0], ["As", "4a", 0, 0, 0.4178]], "relaxed_in": "r²SCAN", "starting_structure": "a measured one from the Crystallography Open Database"}, "ground_state": {"method": "r²SCAN", "program": "our DFT code", "energy_above_hull_meV_per_atom": 0, "magnetic_order": "none"}, "notes_on_the_results": {"notes": ["The zone's boundary is listed only where a wave doubles the cell. The softest mode there has 55% of its kinetic energy on Nb and 45% on As, and moves the atoms mostly perpendicular to c.", "The spectrum has no gap wider than 6 cm⁻¹.", "It's calculated as a metal, without LO–TO splitting, so if the real crystal has a gap, the top of each band of modes may be too low.", "The remaining notes are on the crystal's structure and ground state.", "Only estimates put some other structures of this formula higher, so one may still be lower. They rest partly on a stored DFT result in ABINIT's r²SCAN, shifted by a fit to the scale of our DFT code's r²SCAN, and partly on a structure that a learned potential relaxed, and DFT didn't.", "The ground state's bands, in r²SCAN, touch or overlap only slightly, and that functional can close a real gap."]}, "run_times": {"this_property": ["Our DFT code, r²SCAN single point (4 atoms, 1,944 k-points): 10 s on 4 vCPUs (AMD EPYC).", "Our DFT code, r²SCAN single point, 17 runs: from 13 s (4 atoms, 1,944 k-points) to 72 s (8 atoms, 972 k-points) on 16 vCPUs, summing to 8.9 min.", "phonopy, phonon spectrum and thermal properties from given force constants (4 atoms): 2 s on 4 vCPUs (AMD EPYC).", "phonopy, phonon density of states from given force constants (4 atoms): 2 s on 4 vCPUs (AMD EPYC).", "phonopy, phonon dispersion from given force constants (4 atoms): 1 s on 4 vCPUs (AMD EPYC).", "Together these used 2.4 vCPU-hours."]}}